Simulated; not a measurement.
{"formula": "Tl2CdSiTe4", "space_group": "I-42m", "property": "relaxed structure and formation energy", "method": {"name": "r²SCAN+rVV10", "program": "our DFT code"}, "notes": ["A learned potential took the relaxation's first steps, and DFT finished it. No distortion of lower symmetry was looked for, except any that an order of spins or orbitals brings, so the crystal may be unstable against one.", "The values with spin–orbit coupling rest on a further run, with no atom moved. All the others leave it out. In our tests on six compounds, our DFT code and VASP differed by 0.01 eV per atom on average in the coupling's effect on the formation energy.", "The hull is built from a list of measured and predicted phases of these elements, in the same method. Most of those were relaxed by a learned potential and then loosely by DFT, which in a few left the potential's cell as it was.", "Without spin–orbit coupling, which lowers free atoms of Tl, Pb, Bi and Po, the cohesive energy is too high.", "Our list of phases has no other structure of this formula, so none was compared.", "Without spin–orbit coupling, a narrow gap in r²SCAN+rVV10 of a compound of Sb, Te, Hg or Tl can be too wide as well as too narrow.", "With spin–orbit coupling a gap in r²SCAN+rVV10 is usually too narrow, so it needn't be nearer the real one than the gap without."], "values": {"formation_energy_eV_per_atom": -0.347, "energy_above_hull_meV_per_atom": 0, "cohesive_energy_eV_per_atom": 2.96, "band_gap_eV": 0.91, "gap_is_direct": true, "least_direct_gap_eV": 0.91, "density_g_per_cm3": 6.99, "volume_Å3_per_atom": 31.48, "magnetic_order": "none", "formation_energy_with_spin_orbit_eV_per_atom": -0.308, "band_gap_with_spin_orbit_eV": 0.68, "least_direct_gap_with_spin_orbit_eV": 0.68, "dimensions_of_bonding": 3, "is_polar": false, "nearest_neighbours_Å": {"Si–Te": 2.55, "Cd–Te": 2.85, "Tl–Te": 3.49}, "neighbours": {"Tl": "8 Te (4 at 3.49 and 4 at 3.72 Å) and 2 Tl at 3.53 Å", "Cd": "4 Te at 2.85 Å [CdTe₄ tetrahedron, angles 91 to 119°]", "Si": "4 Te at 2.55 Å [SiTe₄ tetrahedron]", "Te": "1 Si at 2.55 Å, 1 Cd at 2.85 Å (Si–Te–Cd 82°) and 4 Tl (2 at 3.49 and 2 at 3.72 Å)"}, "shortest_distances_of_other_pairs_Å": {"Cd–Si": 3.53}, "lowest_mixture_of_other_formulas": [{"formula": "Tl2SiTe3", "space_group": "Pnma", "share_of_atoms": 0.75, "formation_energy_eV_per_atom": -0.264, "structure_is_by_analogy": true}, {"formula": "CdTe", "space_group": "F-43m", "share_of_atoms": 0.25, "formation_energy_eV_per_atom": -0.517, "structure_is_from": "the Materials Project"}], "energy_above_that_mixture_meV_per_atom": -20}, "measured": ["Measured: density 7.075 g/cm³ (tetragonal, X-ray density)."], "structure": {"cell": {"a": 8.445, "c": 7.063}, "sites": [["Tl", "4c", 0, 0.5, 0], ["Cd", "2a", 0, 0, 0], ["Si", "2b", 0, 0, 0.5], ["Te", "8i", 0.1701, 0.1701, 0.2828]], "relaxed_in": "r²SCAN+rVV10", "before_relaxation": {"source": "a calculated one, made by putting other elements into a structure from the Materials Project or the Crystallography Open Database and relaxing it with the learned potential PET-OMat", "space_group": "I-42m", "cell": {"a": 8.629, "c": 7.183}, "sites": [["Tl", "4c", 0, 0.5, 0], ["Cd", "2a", 0, 0, 0], ["Si", "2b", 0, 0, 0.5], ["Te", "8i", 0.1674, 0.1674, 0.2845]]}}, "notes_on_the_results": {"notes": ["Through its 8 Te, Tl shares faces with 2 Tl, edges with 4 Tl, 2 Cd and 2 Si, and corners with 8 Tl, 4 Cd and 4 Si. Through its 4 Te, Cd shares edges with 4 Tl and 2 Si, and corners with 8 Tl. Through its 4 Te, Si shares edges with 4 Tl and 2 Cd, and corners with 8 Tl.", "The formation energy is relative to hcp Tl, hcp Cd, diamond Si and trigonal Te.", "The relaxed crystal is itself among the listed phases, one from our own calculations.", "No moments survive from a start with parallel spins.", "The band gap is direct, at a point near k = (1, 0, 0.1). Here k is in the reciprocal axes of the conventional cell."], "on_the_method": {"known_error": "On compounds with a large volume per atom in our tests, it missed measured formation enthalpies by 0.06 eV per atom and volumes by 1.7% on average. Its competing phases and elements may have used any of our builds. Put on one zero, their energies agreed within 0.13 meV per atom in nine of ten, but about one magnetic run in fifty ended in another state."}}, "run_times": {"relaxation_and_ground_state": ["Our DFT code, r²SCAN+rVV10 single point, 3 runs (8 atoms): from 11 s (45 k-points) to 16 s (32 k-points, spin-polarised) on 4 vCPUs, summing to 39 s.", "Our DFT code, r²SCAN+rVV10 relaxation, 3 runs (8 atoms): from 19 s (32 k-points, 6 steps) to 29 s (192 k-points, 4 steps) on 4 vCPUs, summing to 76 s.", "Our DFT code, r²SCAN+rVV10 single point with band energies, 3 runs (8 atoms, 5×5×5 k-mesh): from 17 s (bands at 9 k-points) to 25 s (bands at 59 k-points) on 4 vCPUs, summing to 66 s.", "Our DFT code, r²SCAN+rVV10+SOC single point with band energies, 2 runs (8 atoms, 45 k-points): 50 s (with a search for the band edges over many further k-points) and 52 s (bands at 12 k-points) on 4 vCPUs (Intel Xeon).", "Together these used 19 vCPU-minutes."]}}